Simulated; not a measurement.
{"formula": "KSc2F7", "space_group": "Cmmm", "property": "refractive index and optical absorption", "method": {"name": "r²SCAN by independent particles, moved to HSE06's gap, without excitons, local fields, phonons or spin–orbit coupling", "program": "dft", "known_error": "In our tests on 54 crystals with direct gaps over 1.2 eV, it missed the refractive index measured below the gap by 3% on average, while Abbe numbers were about a quarter too high, and absorption near the edge was often only half the measured."}, "notes": ["The onsets rest on HSE06's gap, which is too narrow in such halides, and leave out excitons, which lower a real edge and so take back part of that error. In our tests on five, that gap lay from 1.5 eV under the measured edge of absorption to 0.3 above it.", "Coordinates of k are in the reciprocal axes of the conventional cell.", "The remaining notes are on the crystal's structure and ground state.", "The gap of a halide in r²SCAN is typically 25 to 35% too narrow, by our tests."], "values": {"refractive_index_at_long_wavelengths": 1.48, "electronic_permittivity": 2.2, "refractive_index_at_589_nm": 1.49, "refractive_index_at_589_nm_by_polarisation": {"along a": 1.5, "along b": 1.49, "along c": 1.48}, "birefringence_at_long_wavelengths": 0.022, "birefringence_at_589_nm": 0.023, "abbe_number": 82, "onset_of_direct_absorption_at_1_per_μm_eV": 9.01, "onset_above_band_gap_eV": 0.67, "onset_of_direct_absorption_at_10_per_μm_eV": 9.15, "direct_absorption_at_589_nm_per_μm": 0, "efficiency_of_an_ideal_solar_cell_0.5_μm_thick_by_direct_absorption_percent": 0.0}, "structure": {"cell": {"a": 6.525, "b": 10.59, "c": 4.043}, "sites": [["K", "2a", 0, 0, 0], ["Sc", "4j", 0, 0.3068, 0.5], ["F", "2c", 0.5, 0, 0.5], ["F", "4i", 0, 0.2968, 0], ["F", "8q", 0.1893, 0.1444, 0.5]], "relaxed_in": "r²SCAN", "starting_structure": "a calculated one from the Materials Project"}, "ground_state": {"method": "r²SCAN", "program": "dft", "energy_above_hull_meV_per_atom": 0, "magnetic_order": "none"}, "notes_on_the_results": {"notes": ["Every transition is moved up by 1.80 eV, which makes the least direct gap 8.39 eV, as in HSE06. The band gap in HSE06 is 8.34 eV, and without phonons nothing is absorbed between the two.", "The transition across r²SCAN's least direct gap, at the zone-boundary point k = (0, 1, 0), is forbidden or nearly so: its Kane energy 2|p|²/m is under 0.01 eV. The first transition at that point whose mean Kane energy is 1 eV or more lies 0.65 eV higher.", "Direct absorption that is under 1 per μm, but can still matter in a thick piece, begins at the least direct gap of 8.39 eV.", "Some polarisation reaches 1 per μm at 8.53 eV, and at 9.06 eV all of them do, a spread of 0.53 eV. By axis, it is first reached at 9.02 eV along a, 9.00 eV along b and 8.53 eV along c. In between, the strongest absorption falls back to 0.84 per μm, at 9.00 eV.", "Up to 15 eV, the mean ε₂, smoothed, has peaks of 2.5 at 9.9 eV and 3.7 at 11.4 eV."]}, "run_times": {"this_property": ["HSE06 single point with band energies (10 atoms, 45 k-points, bands at 5 k-points): 10 s on 16 vCPUs (AMD EPYC).", "r²SCAN single point with independent-particle optics, 2 runs (10 atoms, 120 k-points): 9 s (1 k-point for the optics, 33 empty bands) and 2.0 min (45 empty bands) on 4 vCPUs (AMD EPYC).", "Together these used 11 vCPU-minutes."]}}